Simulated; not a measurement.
{"material": "amorphous Ti₅₀Zr₅₀ oxide", "family": "amorphous high-κ oxides", "design": {"base": "Zr", "second": "Ti", "second_percent": 50, "third": null, "third_percent": 0, "fourth": null, "fourth_percent": 0, "nitrogen": 0}, "nominal_atomic_percent": {"O": 66.67, "Ti": 16.67, "Zr": 16.67}, "method": "The learned potential PET-MAD-S 1.6 cooled 6 melts of about 102 atoms (starting temperature 3400 to 4000 K) at 75 to 87 K/ps, with its pressure corrected to DFT's, to 45% of their starting temperature, and then to 300 K in a few ps. r²SCAN+rVV10 then relaxed each glass's atoms and volume at 0 K. Springs kept the hot anions from pairing. So fast a quench leaves more disorder than a real glass has, and the composition may really crystallise or unmix. VASP then calculated the cells in r²SCAN+rVV10 at one k-point, without spin. A cell counts as relaxed if no force is over 0.15 eV/Å. A learned potential proposes how the ions follow a strain or a field, and directions in which it slides are pinned. That can leave one cell's modulus a fifth too high. The moduli are Voigt's averages, an upper bound. Neighbours are counted within 1.32 times the cation's usual distance to its three nearest anions, and their means are over the cations. The mean bond length averages each kind of bond's median. The formation energy is from the elements' crystals and molecules, whose runs had their own cutoff and k-meshes, with no correction. The electrons' responses are plain r²SCAN's. The spectrum is of independent electrons on a finer mesh, with the empty bands raised by HSE06's shift. Tauc's line is fitted where α is 30,000 to 200,000 per cm, and no gap is given where it ends well below the cells' lowest transitions. The index is at 633 nm, from ε∞ in a finite field, with that spectrum's dispersion.", "check_against_measurements": {"summary": "Against measurements on dense films and bulk glasses of oxides and oxynitrides, this method's mean error, and its root-mean-square error in a change, were: density 1% low and 5% (45 cases); Young's modulus 18% low and 21% (29 cases); index 1% high and 3% (34 cases); dielectric constant κ 3% low and 37% (76 cases); Tauc gap 13% low and 23% (31 cases, and 1 with no value). Over amorphous materials of all sorts, they were 1% high and 2% for 50 bond lengths, and 1% high and 13% for 53 coordination numbers. No formation energy or thermal conductivity was compared.", "properties": {"density": {"bar": "met", "least_change_taken_as_resolved": "12%"}, "Young's modulus": {"bar": "missed, with an error in a change of 21% (23% among films), against a bar of 11% and 64% for predicting no change", "least_change_taken_as_resolved": "26%"}, "refractive index": {"bar": "missed, with an error in a change of 4.1% among films, against a bar of 3.5% and 19% for predicting no change", "least_change_taken_as_resolved": "7%"}, "dielectric constant κ": {"bar": "missed, with an error in a change of 37% (45% among films), against a bar of 15% and 90% for predicting no change", "least_change_taken_as_resolved": "57%"}, "Tauc gap": {"bar": "missed, with an error in a change of 23%, against a bar of 9% and 39% for predicting no change", "least_change_taken_as_resolved": "26%"}, "mean bond length": {"bar": "missed, with an error in a change of 2.7% among films, against a bar of 2% and 22% for predicting no change", "least_change_taken_as_resolved": "4%"}, "mean coordination number": {"bar": "missed, with an error in a change of 13% (15% among films), against a bar of 10% and 69% for predicting no change", "least_change_taken_as_resolved": "17%"}}}, "known_limit": "In the comparison with measurements, five of nine films with much La or Zr had a calculated κ of 1.6 to 1.8 times the measured one, though two of LaLuO₃ had a third too little. So a rise in κ that comes from adding either may not be real.", "density_g_per_cm3": {"mean": 4.792, "standard_error": 0.02, "cells": 6}, "youngs_modulus_gpa": {"mean": 131.861, "standard_error": 6.461, "cells": 6}, "refractive_index": {"mean": 2.304, "standard_error": 0.008, "cells": 4}, "static_dielectric_constant": {"mean": 26.88, "standard_error": 0.222, "cells": 4}, "tauc_gap_ev": {"mean": 4.26, "standard_error": 0.046, "cells": 4}, "mean_coordination": {"mean": 6.137, "standard_error": 0.061, "cells": 6}, "mean_bond_length_angstrom": {"mean": 2.046, "standard_error": 0.006, "cells": 6}, "formation_energy_ev_per_atom": {"mean": -3.484, "standard_error": 0.003, "cells": 6}, "reuss_lower_bound_on_youngs_modulus_gpa": 123.203, "neighbours": {"O": {"Ti": {"number": 1.382, "median_distance_angstrom": 1.931}, "Zr": {"number": 1.686, "median_distance_angstrom": 2.14}}, "Ti": {"O": {"number": 5.529, "median_distance_angstrom": 1.931}}, "Zr": {"O": {"number": 6.745, "median_distance_angstrom": 2.14}}}, "spectrum": {"note": "Near and below the gap it includes the defect states that so fast a quench leaves.", "photon_energy_ev": [3.3, 3.8, 4.3, 4.8, 5.3, 5.8, 6.3, 6.8, 7.3], "epsilon_2": [0.0, 0.0, 0.08, 0.938, 3.108, 4.766, 5.314, 5.549, 5.944]}, "notes_on_the_results": {"remarks": ["HSE06's highest filled and lowest empty levels at Γ, which may be a defect's, lie 4.38, 4.33, 4.13, 4.13 eV apart in the cells. It puts the six levels on each side of the gap 1.19 eV further apart, on average, than r²SCAN does.", "Tauc's line is fitted to the cells' mean r²SCAN spectrum of independent electrons, raised by that much, where α is 30,000 to 200,000 cm⁻¹. α first reaches 10,000 cm⁻¹ at 4.40 eV and 100,000 cm⁻¹ at 4.90 eV.", "The cells' own indices are 2.312, 2.281, 2.308, 2.315, and those cells' mean density is 4.779 g/cm³."]}, "run_times": ["melt and quench on the learned potential PET-MAD-S 1.6, 6 runs (102 atoms): 3,367 to 4,287 s each on 4 vCPUs (Intel Xeon).", "r²SCAN+rVV10 relaxation in VASP, 6 runs (102 atoms): 402 to 1,839 s each on 16 vCPUs (AMD EPYC, Intel Xeon).", "r²SCAN response to a field in VASP, 4 runs (102 atoms): 1,208 to 2,189 s each on 16 vCPUs (AMD EPYC, Intel Xeon).", "r²SCAN+rVV10 force constants in VASP, 4 runs (102 atoms): 797 to 1,094 s each on 16 vCPUs (AMD EPYC, Intel Xeon).", "r²SCAN+rVV10 elastic constants in VASP, 6 runs (102 atoms): 979 to 1,944 s each on 16 vCPUs (AMD EPYC, Intel Xeon).", "HSE06 levels in VASP, 4 runs (102 atoms): 233 to 377 s each on 16 vCPUs (AMD EPYC, Intel Xeon).", "r²SCAN optical spectrum in VASP, 4 runs (102 atoms): 626 to 761 s each on 16 vCPUs (AMD EPYC, Intel Xeon)."]}